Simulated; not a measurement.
{"formula": "C8H16FeN4Na2O4S2", "space_group": "P2_1/c", "property": "refractive index and optical absorption", "method": {"name": "r²SCAN+rVV10 by independent particles, moved to HSE06's gap, without excitons, local fields, phonons or spin–orbit coupling", "program": "dft"}, "notes": ["Local fields would lower the index and the absorption most for light polarised perpendicular to its layers. In our tests on four layered semiconductors, that index less the one within the layers was 0.2 to 0.6 too high, so a large birefringence may be half the real one, and a small one many times too small or of the wrong sign.", "The onsets share the error of HSE06's gap. In our tests on eight compounds of Cr, Fe, Co or Ni without moments, HSE06's gap was always wider than the measured one, by 0.5 to 2.3 eV, about as much as it lay above plain r²SCAN's.", "Coordinates of k are in the reciprocal axes of the conventional cell.", "The remaining notes are on the crystal's structure and ground state.", "The gap in r²SCAN+rVV10 is typically 20 to 30% too narrow, by our tests."], "caution": "Some of these results are doubtful; see the notes after them.", "values": {"refractive_index_at_long_wavelengths": 1.67, "electronic_permittivity": 2.8, "refractive_index_at_589_nm": 1.69, "refractive_index_at_589_nm_by_polarisation": {"at 24° from a": 1.66, "at 46° from c": 1.7, "along b": 1.73}, "birefringence_at_long_wavelengths": 0.067, "birefringence_at_589_nm": 0.07, "abbe_number": 46, "onset_of_direct_absorption_at_1_per_μm_eV": 5.26, "onset_above_band_gap_eV": 0.04, "onset_of_direct_absorption_at_10_per_μm_eV": 6.58, "direct_absorption_at_589_nm_per_μm": 0, "efficiency_of_an_ideal_solar_cell_0.5_μm_thick_by_direct_absorption_percent": 0.0}, "structure": {"cell": {"a": 6.697, "b": 8.435, "c": 14.067, "beta": 111.62}, "sites": [["Na", "2a", 0, 0, 0], ["Na", "2b", 0.5, 0, 0], ["Fe", "2c", 0, 0, 0.5], ["C", "4e", 0.0988, 0.175, 0.7265], ["C", "4e", 0.1613, 0.1744, 0.4829], ["C", "4e", 0.2304, 0.5823, 0.113], ["C", "4e", 0.3126, 0.5782, 0.8669], ["O", "4e", 0.1663, 0.6799, 0.4346], ["O", "4e", 0.3631, 0.5289, 0.6355], ["N", "4e", 0.2495, 0.2139, 0.9687], ["N", "4e", 0.3642, 0.6377, 0.1846], ["H", "4e", 0.0298, 0.252, 0.7686], ["H", "4e", 0.1364, 0.0593, 0.7631], ["H", "4e", 0.2419, 0.2271, 0.7198], ["H", "4e", 0.2733, 0.04, 0.3348], ["H", "4e", 0.3391, 0.6614, 0.8134], ["H", "4e", 0.3762, 0.6401, 0.656], ["H", "4e", 0.4531, 0.5746, 0.9372], ["H", "4e", 0.4478, 0.0306, 0.1966], ["S", "4e", 0.0994, 0.655, 0.8988]], "relaxed_in": "r²SCAN+rVV10", "starting_structure": "a measured one from the Crystallography Open Database"}, "ground_state": {"method": "r²SCAN+rVV10", "program": "dft", "energy_above_hull_meV_per_atom": 220, "magnetic_order": "none"}, "notes_on_the_results": {"notes": ["The shift to HSE06's gap, of 1.87 eV, is probably set by d or f levels. It would then be false for the other transitions, and this spectrum far from the real one.", "Every transition is moved up by 1.87 eV, which makes the least direct gap 5.22 eV, as in HSE06. That is also its band gap.", "The transition across r²SCAN+rVV10's least direct gap, at the zone-boundary point k = (0.5, 0, 0), is forbidden or nearly so: its Kane energy 2|p|²/m is under 0.01 eV. The first transition at that point whose mean Kane energy is 1 eV or more lies 1.35 eV higher.", "Some polarisation reaches 1 per μm at 5.24 eV, but from 5.75 to 6.51 eV none does, and only at 6.64 eV do they all. The first polarisation lies along c and the last at 43° from a, 70° apart. In between, the strongest absorption falls back to 0.00 per μm, at 5.95 eV.", "Up to 12 eV, the mean ε₂, smoothed by 0.1 eV, has 5 peaks, of which the lowest in energy and the most prominent are 3.4 at 6.7 eV, 2.7 at 7.6 eV, 3.1 at 8.7 eV and 3.2 at 10.0 eV.", "A weaker band lies below the main absorption, and the onset at 1 per μm may be either's.", "If this gap lies between the filled and the empty d levels of Fe, HSE06 may overstate it, since in pyrite it sets such levels over 1 eV farther apart than GW does (Zhang and Jiang, 2021, Front. Chem. 9, 747972). The onsets would then be too high, and the index too low.", "The remaining notes are on the crystal's structure and ground state.", "Its volume ends 6% smaller than in the measured structure from which it began. The calculation leaves out thermal and zero-point expansion."], "on_the_method": {"known_error": "In our test on pyrite, in which so large a shift was set by d levels, this method put the edge of absorption over 1 eV too high."}}, "run_times": {"this_property": ["HSE06 single point with band energies (74 atoms, 12 k-points, bands at 6 k-points): 33 s on 32 vCPUs (AMD EPYC).", "r²SCAN+rVV10 single point with independent-particle optics (74 atoms, 30 k-points, 327 bands, k·p interpolation between the k-points): 73 s on 16 vCPUs (AMD EPYC).", "r²SCAN+rVV10 single point with independent-particle optics (74 atoms, 30 k-points, 1 k-point for the optics, 114 empty bands): 51 s on 16 vCPUs (AMD EPYC).", "Together these used 51 vCPU-minutes."]}}